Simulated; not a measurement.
{"property": "core-level binding energies and their shifts (XPS)", "surface": "bare α-Al₂O₃(0001)", "species": "iPrOH (isopropanol), adsorbed whole. Its O is bonded to 1 Al of the surface.", "structure_from": "r²SCAN+rVV10 in our DFT code relaxed it, after a search with a learned potential. It's the lowest structure found in which the adsorbate stays whole, and its reactions, which may lead lower, weren't searched for. In that functional it lies at -1.83 eV from the clean slab and the free adsorbate.", "series": ["Core levels after adsorption of water and the alcohols, ROH, on bare α-Al₂O₃(0001), changing the group R", "Core levels after adsorption of iPrOH on bare oxides, changing the oxide", "Core levels after adsorption of iPrOH on α-Al₂O₃(0001), changing how the surface is ended"], "slab": "The slab was cut from the bulk crystal, with 4 Al–O₃–Al layers, of which the lowest is held. Its back is bare and relaxed. Here its cell has 56 Al, 85 O, 3 C and 8 H in all, on 1.37 nm², which makes 0.73 of the added species per nm².", "definition": "A binding energy is the energy that takes one electron out of that atom's core shell, with the other electrons relaxed and the nuclei held, as in the main line of an X-ray photoelectron spectrum (XPS). It counts from the clean face's vacuum level, with the substrate's own lines held where they are on the clean face, as spectra are aligned in practice. A measured spectrum counts from the sample's Fermi level, and so lies several eV lower, so it's the distances between the lines here, the substrate's included, that compare with one. A shift is this line less the other, so that a positive one is a higher binding energy. Its initial-state part is the change in the depth of the shell's Kohn–Sham level without a hole, and its final-state part is the rest, which is negative where the hole is better screened. Satellites, multiplets and vibrations are left out.", "method": "Plane-wave PAW DFT in VASP 6.6.1, in r²SCAN, HSE06 and PBEsol, all on that one structure, with a cutoff of 450 eV, real-space projectors, Gaussian smearing of 0.05 eV, the Γ point, and the Coulomb kernel cut off across the vacuum. The PAW files are Al_GW, O, C and H. Each energy is the difference of two self-consistent total energies, with and without the hole (ΔSCF). The hole is spherical and has no spin, and the rest of the core is frozen. The runs have no spin. The electron leaves the slab. Our own classical correction turns the thin slab, with a hole in every cell, into a thick solid with one hole. It treats the hole as a charge in a layered dielectric (after Komsa and Pasquarello, Phys. Rev. Lett. 110, 095505, 2013), whose permittivity is the slab's own answer to a field in r²SCAN. With a hole the bands' fillings are held, with few or no empty bands, so VASP's warnings of too few bands and of their order are expected. The energy is minimised until a step gains under 3 meV, or for at most 16 steps (twice, if those still gain over 30), in PBEsol from the ground state's orbitals, and then in each other functional from the last one's. That aims at the state which grows out of the ground state, though where the hole pulls an empty level down, electrons can drift into it. Charges are Bader's, from critic2, and count the hole's own. They're only a rough guide to a shift, since a hole makes its atom's basin swell, and the border between two atoms of one element moves easily. So a species' gain of Bader electrons overstates what the hole draws from the slab, most of all where its atom is bonded to the surface. A bond here is a distance within about 0.4 Å of the sum of two covalent radii.", "scale": "The calculation gives only differences, so each functional is made to match one measured line of each element, which no shift depends on: O 1s at 539.9 eV in H2O gas (as given by Ozaki et al., 2016); C 1s at 290.84 eV in CH4 gas (as given by Wang and Chong, 2025); Al 2p3/2 at 72.7 eV from the Fermi level in aluminium (as given by Preobrajenski et al., 2021), with HSE06 made to match r²SCAN on AlCl3 gas instead. ", "known_errors": "Our lab check was on OH, water and small molecules on oxides, half of them on TiO₂. r²SCAN missed 14 measured shifts between two lines of one element in one sample by 0.30 eV on average, or 11% of their mean size (HSE06 by 0.31 eV and PBEsol by 0.29 eV), and by 1.1 at most, and had the right sign in 14 of the 14 of 0.2 eV or more. It missed 4 distances between lines of unlike elements by 0.34 eV on average, or 0.16% (HSE06 by 0.26 eV and PBEsol by 0.53 eV), and by 0.5 at most. That met our own marks. The scale of Al is set in a metallic crystal, and carries over to other materials less well. On such scales r²SCAN's binding energies of gases were off from measurements by -0.1 to +0.1 eV for Sn, -1.2 to -0.3 eV for Ti, -1.1 to -0.3 eV for Cr, +0.3 to +0.4 eV for Fe and +0.2 to +0.9 eV for Co (at most 0.3%), and no other element was tested. A distance between such a line and another element's has that error too, and shifts between like compounds should be surer. On the molecules by which we chose the PAW files, r²SCAN's shifts differed on average from those of all-electron PySCF, whose whole core relaxes, by 0.03 eV for O (2%; 8 molecules; 0.05 eV in the final-state part alone), 0.05 eV for C (1%; 10 molecules; 0.03 eV in the final-state part alone) and 0.15 eV for Al (6%; 6 molecules; 0.09 eV in the final-state part alone). In tests on a few insulators and semiconductors, a line moved by 0.03 eV on average and 0.16 at most with the holes twice as far apart, at the same coverage (21 holes, in PBEsol); by 0.03 eV on average and 0.10 at most with a thicker slab (9 holes, in PBEsol); by 0.01 eV on average and 0.08 at most with a finer k-mesh (15 holes, in PBEsol); by 0.03 eV on average and 0.13 at most with a cutoff of 600 eV and exact projectors (9 holes, in r²SCAN). Between our thin slabs of one compound, the distance of the substrate's own lines from each other varies by up to about 0.4 eV (0.7 in SrTiO₃). No shift of a surface species from a free molecule was checked against measurements, and such a one also has the error of the face's vacuum level. The lines are for this coverage, and include the field of the species in the other cells. In three PBEsol tests outside metals, a quarter of the coverage moved a line by 0.14 to 0.37 eV, or 14 to 27% of the species' change to the vacuum level. A line also depends on its structure: bonds 0.02 Å shorter moved one molecule's Hf 4f by 0.22 eV.", "substrate": {"about": "Its own lines are of a hole on one atom near the clean slab's middle, which is only 3 Å under its outermost atoms, moved by their initial-state shifts to the mean of that element's atoms there.", "binding_energy_eV": {"Al 2p3/2": {"r²SCAN": 78.69, "HSE06": 78.57, "PBEsol": 78.47}, "O 1s": {"r²SCAN": 535.34, "HSE06": 535.24, "PBEsol": 535.46}}, "electronic_permittivity_in_the_slab's_middle_in_r²SCAN": 3.2, "change_of_the_vacuum_level_from_the_clean_face's_in_r²SCAN_eV": -0.67}, "lines": [{"line": "O 1s", "atom": "O1", "which_is": "O in iPrOH, bonded to H and C, and to Al of the surface", "atoms_like_it_with_itself": 1, "bond_lengths_ang": {"H": [0.97], "C": [1.48], "surface Al": [1.89]}, "height_over_the_clean_face's_outermost_heavy_atom_ang": 2.2, "binding_energy_eV": {"r²SCAN": 539.79, "HSE06": 539.79, "PBEsol": 539.78}, "shifts": [{"from": "the substrate's own line", "eV": {"r²SCAN": 4.45, "HSE06": 4.55, "PBEsol": 4.32}, "initial-state_part_in_r²SCAN_eV": 3.44, "final-state_part_in_r²SCAN_eV": 1.01}, {"from": "free iPrOH's O bonded to H and C", "eV": {"r²SCAN": 1.29, "HSE06": 1.29, "PBEsol": 1.22}, "initial-state_part_in_r²SCAN_eV": 2.5, "final-state_part_in_r²SCAN_eV": -1.21}], "in_r²SCAN": {"bader_charge_without_and_with_the_hole_e": [-1.27, -0.81], "species'_gain_of_bader_electrons_with_the_hole": 0.12, "correction_for_the_hole's_images_already_included_eV": 2.53}}, {"line": "C 1s", "atom": "C2", "which_is": "C in iPrOH, bonded to H, O and 2 C", "atoms_like_it_with_itself": 1, "bond_lengths_ang": {"H": [1.09], "O": [1.48], "C": [1.51, 1.51]}, "height_over_the_clean_face's_outermost_heavy_atom_ang": 3.2, "binding_energy_eV": {"r²SCAN": 292.78, "HSE06": 292.88, "PBEsol": 292.75}, "shifts": [{"from": "free iPrOH's C bonded to H, O and 2 C", "eV": {"r²SCAN": 0.53, "HSE06": 0.57, "PBEsol": 0.45}, "initial-state_part_in_r²SCAN_eV": 1.42, "final-state_part_in_r²SCAN_eV": -0.89}], "in_r²SCAN": {"bader_charge_without_and_with_the_hole_e": [0.43, -0.61], "species'_gain_of_bader_electrons_with_the_hole": 0.11, "correction_for_the_hole's_images_already_included_eV": 2.64}}, {"line": "C 1s", "atom": "C3", "which_is": "C in iPrOH, bonded to 3 H and C", "atoms_like_it_with_itself": 2, "bond_lengths_ang": {"H": [1.09, 1.09, 1.09], "C": [1.51]}, "height_over_the_clean_face's_outermost_heavy_atom_ang": 2.9, "binding_energy_eV": {"r²SCAN": 290.43, "HSE06": 290.44, "PBEsol": 290.4}, "shifts": [{"from": "free iPrOH's C bonded to 3 H and C (the mean of 2 such atoms, at 290.64 eV in r²SCAN, which lie from 290.56 to 290.73)", "eV": {"r²SCAN": -0.22, "HSE06": -0.22, "PBEsol": -0.27}, "initial-state_part_in_r²SCAN_eV": 0.7, "final-state_part_in_r²SCAN_eV": -0.92}], "in_r²SCAN": {"bader_charge_without_and_with_the_hole_e": [0.01, -1.14], "species'_gain_of_bader_electrons_with_the_hole": 0.07, "range_of_the_like_atoms'_initial-state_shifts_from_this_one_eV": [0.0, 0.18], "correction_for_the_hole's_images_already_included_eV": 2.62}}, {"line": "Al 2p3/2", "atom": "Al4", "which_is": "surface Al bonded to 3 O, and to O of the species", "atoms_like_it_with_itself": 1, "bond_lengths_ang": {"O": [1.71, 1.72, 1.72], "species O": [1.89]}, "height_over_the_clean_face's_outermost_heavy_atom_ang": 0.3, "binding_energy_eV": {"r²SCAN": 78.57, "HSE06": 78.51, "PBEsol": 78.47}, "shifts": [{"from": "the substrate's own line", "eV": {"r²SCAN": -0.13, "HSE06": -0.06, "PBEsol": -0.01}, "initial-state_part_in_r²SCAN_eV": -0.55, "final-state_part_in_r²SCAN_eV": 0.42}], "in_r²SCAN": {"bader_charge_without_and_with_the_hole_e": [2.48, 2.98], "correction_for_the_hole's_images_already_included_eV": 2.26}}], "agreement_of_the_functionals": {"shifts_whose_sign_they_agree_on": 4, "shifts_whose_sign_they_disagree_on": 0, "other_shifts_within_0.1_eV_of_zero_in_one_or_more": 1, "their_mean_span": "0.12 eV, or 9% of the shifts' mean size"}, "clean_face's_top_atoms'_binding_energies_in_r²SCAN_eV": ["Al bonded to 3 O, 0.0 Å deep: 79.04", "O bonded to 3 Al, 0.1 Å deep: 535.48", "Al bonded to 6 O, 1.0 Å deep: 78.19", "Al bonded to 6 O, 1.3 Å deep: 78.65"], "structure": {"about": "In Å, with z along the outward normal. The atoms with lines are numbered, and the rest of the species and the slab's nearest atoms follow.", "cell_ang": [[12.576, 0.0, 0.0], [-6.288, 10.891, 0.0], [0.0, 0.0, 21.0]], "atoms": ["O1 0.00 0.00 0.00", "C2 -0.97 -0.48 1.02", "C3 -2.25 0.28 0.78", "Al4 -0.29 0.28 -1.85", "C -1.11 -1.98 0.91", "H -1.49 -2.26 -0.08", "H -0.15 -2.48 1.07", "H -1.80 -2.33 1.67", "H -0.52 -0.19 1.97", "H -2.07 1.36 0.78", "H -2.70 0.00 -0.17", "H -2.95 0.05 1.58", "H 0.81 -0.54 0.02", "O -0.56 1.90 -2.30", "O 1.26 -0.30 -2.32", "O -1.57 -0.76 -2.32", "O -3.21 1.24 -2.29", "O -2.30 -3.41 -2.29", "O -4.15 -1.17 -2.29", "O 0.33 -2.72 -2.28", "Al -1.18 -2.29 -3.16", "Al -2.07 2.33 -3.16", "Al 2.38 0.80 -3.16", "O -0.08 -1.36 -4.46", "O 1.02 1.28 -4.46", "O -1.82 0.91 -4.46", "O 2.00 2.32 -2.29", "Al 1.49 -1.78 -3.44", "Al 0.60 2.85 -3.43", "Al -2.96 -0.23 -3.45", "Al -3.89 -2.83 -2.23", "Al -4.79 1.84 -2.21", "Al -0.29 0.28 -5.31"]}, "run_times": ["the ground state of a slab in VASP, in PBEsol and then r²SCAN and then HSE06, with its answer to a field (152 atoms): 1,681 s on 16 vCPUs (Intel Xeon).", "a core hole of a slab in VASP, in PBEsol and then r²SCAN and then HSE06, 4 runs (152 atoms): 741 to 1,630 s each on 16 vCPUs (AMD EPYC, Intel Xeon)."]}